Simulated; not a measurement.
{"formula": "Fe6NiIr", "space_group": "P4/mmm", "property": "electric field gradients and quadrupole couplings", "method": {"name": "r²SCAN", "program": "our DFT code", "known_error": "These runs use our DFT code's usual PAW data, as the ground state did."}, "notes": ["The gradients are for atoms at rest. Vzz is the tensor's principal value of largest size. A coupling is the size of eQVzz/h, for the isotope's tabulated quadrupole moment Q (Stone, IAEA, INDC(NDS)-0833, 2021). A site's number counts its element's sites in the structure's order.", "Spin–orbit coupling is left out, which can move the gradients at and beside Ir. In our tests it moved some heavy elements' by next to nothing, and Bi's in Bi₂Se₃ by over half.", "The gradients are those of the magnetic state, whose order, uneven filling of the orbitals or slight distortion can give a site a gradient or an asymmetry that the structure's symmetry forbids. Where it makes a site's atoms differ, the largest is given. An NQR line leaves out the hyperfine field of that order, which would split it.", "The remaining notes are on the crystal's structure and ground state.", "r²SCAN puts the magnetic metals Cr, Fe and Co too low in energy beside many of their compounds, so one that has been made can seem unstable, most of all where that element is among its competing phases.", "The magnetic orders were compared without spin–orbit coupling, which is strong on Ir, and can change which is lowest.", "r²SCAN can give a metal moments that are too large, or that the real one lacks, and can choose the wrong order."], "caution": "Some of these results are doubtful; see the notes after them.", "values": {"sites": {"Fe1": {"Vzz_1e21_V_per_m2": 1.41, "asymmetry": 0.0}, "Fe2": {"Vzz_1e21_V_per_m2": -1.59, "asymmetry": 0.0}, "Fe3": {"Vzz_1e21_V_per_m2": 2.3, "asymmetry": 0.9}, "Ni": {"Vzz_1e21_V_per_m2": 1.17, "asymmetry": 0.0, "isotope": "61Ni", "quadrupole_coupling_size_MHz": 4.59, "highest_NQR_line_MHz": 2.29}, "Ir": {"Vzz_1e21_V_per_m2": -2.58, "asymmetry": 0.0, "Vzz_axis": "along c", "isotope": "191Ir", "quadrupole_coupling_size_MHz": 50.9, "highest_NQR_line_MHz": 25.5}}}, "structure": {"cell": {"a": 4.099, "c": 5.794}, "sites": [["Fe", "1a", 0, 0, 0], ["Fe", "1d", 0.5, 0.5, 0.5], ["Fe", "4i", 0, 0.5, 0.2564], ["Ni", "1b", 0, 0, 0.5], ["Ir", "1c", 0.5, 0.5, 0]], "relaxed_in": "r²SCAN", "starting_structure": "a calculated one from the Open Quantum Materials Database"}, "ground_state": {"method": "r²SCAN", "program": "our DFT code", "energy_above_hull_meV_per_atom": 22, "magnetic_order": "ferromagnetic"}, "notes_on_the_results": {"notes": ["By Löwdin's projections in our DFT code, Ir's d orbitals hold 8.15 electrons, and dxy + dx²−y² − (dxz + dyz)/2 − dz² is 0.00, with z along the axis of Vzz. These counts move charge from anions to cations, so they compare only between sites with like neighbours, and to about 0.03 electron. A positive imbalance makes Vzz more positive, but uneven p orbitals, which aren't counted, often outweigh it.", "The gradient at Ir is less sure than the known error says.", "The gradient at Ni is less sure than the known error says. In our repeats of gradients over 0.3 × 10²¹ V/m² that passed our other checks, our DFT code's and VASP's sizes differed by over a quarter at 17 of 48 sites of Ni, against 4% of the sites of most other elements.", "At Fe1, Fe2, Fe3 and Ni, a coarser mesh of k-points may change the gradient by up to a quarter, or by 0.04 × 10²¹ V/m² where it is small.", "Where the asymmetry is near 1, Vzz's sign and axis say little."]}, "run_times": {"this_property": ["Our DFT code, r²SCAN single point with electric field gradients (8 atoms, 3,920 k-points, spin-polarised): 76 s on 16 vCPUs (Intel Xeon).", "Our DFT code, r²SCAN single point with electric field gradients on a coarser k-mesh as a check (8 atoms, 1,936 k-points, spin-polarised): 2.4 min on 4 vCPUs (Intel Xeon).", "Our DFT code, r²SCAN single point (8 atoms, 864 k-points, spin-polarised): 80 s on 4 vCPUs (AMD EPYC).", "Together these used 35 vCPU-minutes."]}}